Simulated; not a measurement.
{"formula": "Zr6CuAg", "space_group": "I4/mmm", "property": "orbital make-up of the electronic states", "method": {"name": "r²SCAN, with Löwdin's projections of the states", "program": "our DFT code", "known_error": "In our tests on 61 crystals, our DFT code and VASP agreed within 0.05 eV on a centre and 1 point on a share nine times in ten, but another choice of orbitals often changes a share by 10 to 60% of itself, and typically moves a centre by 0.1 eV, or by 0.3 for an early metal's d and 0.7 for a metal's p."}, "notes": ["Our DFT code projects the states on free atoms' orbitals, made orthogonal by Löwdin's method, and our own script averages over energy, so counts and shares are approximate.", "A shell's centre is the mean energy of the middle 80% of its filled states, over all its element's atoms, and its marks are the means around their 10% and 90% points. Its count includes its share of the bonds, so a formally empty shell has one too.", "Energies are from the Fermi level, and states are counted down to −12 eV, or −17 for Zr 4d. A shell may have gaps between its marks, so its centre is a mean and needn't be a level. Weight in a distant band can pull a mark far out, and the centre too.", "Densities of states are of both spins, and are converged to about 5%, except beside narrow peaks and in dips. Those at the Fermi level are averaged over about 0.1 eV, so beside a steep edge they take in its tail.", "The rest of the states lies in shells that aren't named, such as most elements' outer s, or in no orbital, as between the atoms. Most metals' empty p shells aren't projected on, so their neighbours' counts and shares take in part of that weight."], "values": {"filled_shells": {"Zr 4d": {"electrons_per_atom": 3.1, "centre_eV": -1.5, "lower_mark_eV": -3.4, "upper_mark_eV": -0.4}, "Cu 3d": {"electrons_per_atom": 9.7, "centre_eV": -3.22, "lower_mark_eV": -3.6, "upper_mark_eV": -2.4}, "Ag 4d": {"electrons_per_atom": 9.7, "centre_eV": -5.69, "lower_mark_eV": -5.9, "upper_mark_eV": -4.9}}, "states_at_the_fermi_level_per_eV_per_atom": 0.61, "mean_states_per_eV_per_atom_in_ranges_from_the_fermi_level": {"−1.5 to 0 eV": 1.02, "−0.3 to 0 eV": 0.64, "0 to 0.3 eV": 0.89, "0 to 1.5 eV": 1.09}, "shares_at_the_fermi_level_percent": {"Zr 4d": 77, "Cu 3d": 1, "Ag 4d": 1, "the rest": 20}, "states_at_the_fermi_level_per_eV_per_atom_of_its_element": {"Zr 4d": 0.63, "Cu 3d": 0.063, "Ag 4d": 0.04}}, "structure": {"cell": {"a": 4.524, "c": 16.411}, "sites": [["Zr", "4e", 0, 0, 0.2502], ["Zr", "8g", 0, 0.5, 0.1148], ["Cu", "2a", 0, 0, 0], ["Ag", "2b", 0, 0, 0.5]], "relaxed_in": "r²SCAN", "starting_structure": "a calculated one from the Alexandria database"}, "ground_state": {"method": "r²SCAN", "program": "our DFT code", "energy_above_hull_meV_per_atom": 40, "magnetic_order": "none"}, "notes_on_the_results": {"notes": ["Within 1.5 eV of the Fermi level the density of states, per eV and atom and averaged over about 0.1 eV, is highest (1.47) at +0.70 eV. Within 1.5 eV of the Fermi level it is lowest (0.54) at −0.05 eV."]}, "run_times": {"this_property": ["Our DFT code, r²SCAN single point with density of states (8 atoms, 8×8×8 k-mesh, 15×15×15 k-mesh for the density of states): 19 s on 16 vCPUs (AMD EPYC)."]}}